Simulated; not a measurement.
{"formula": "SrSnO3", "space_group": "Imma", "property": "elastic stiffness", "method": {"name": "r²SCAN, from the stresses under strains of about 1% with the atoms relaxed, at 0 K", "program": "dft", "known_error": "In our tests of r²SCAN on semiconductors and insulators without moments, the bulk modulus was typically 6% from the measured one (167 crystals), and the shear modulus 4%, mostly too high (57)."}, "notes": ["The constants are the independent ones, in Voigt's notation, with x along a and y in the plane of a and b.", "The first three moduli are a polycrystal's, as Hill's means of Reuss's and Voigt's bounds, and they give the sound speeds and the Debye temperature. The hydrostatic bulk modulus is a single crystal's, in the limit of zero pressure. The minimum conductivity is Cahill's estimate of what vibrations alone would carry in the same solid fully disordered, at high temperature, and isn't the crystal's.", "An elastically stable crystal can still have unstable vibrations.", "The values leave out spin–orbit coupling.", "The remaining notes are on the crystal's structure and ground state.", "The gap in r²SCAN is typically 20 to 30% too narrow, by our tests."], "structure": {"cell": {"a": 5.717, "b": 8.05, "c": 5.763}, "sites": [["Sr", "4e", 0, 0.25, 0.4927], ["Sn", "4a", 0, 0, 0], ["O", "4e", 0, 0.25, 0.9267], ["O", "8g", 0.25, 0.0402, 0.25]], "relaxed_in": "r²SCAN", "starting_structure": "a calculated one from the Materials Project"}, "values": {"bulk_modulus_GPa": 162, "shear_modulus_GPa": 73.0, "young_modulus_GPa": 190, "poisson_ratio": 0.3, "elastically_stable": true, "elastic_constants_GPa": {"C11": 285, "C12": 84.6, "C13": 104, "C22": 279, "C23": 106, "C33": 309, "C44": 82.1, "C55": 49.9, "C66": 54.6}, "density_g_per_cm3": 6.37, "hydrostatic_bulk_modulus_GPa": 162, "bulk_modulus_bounds_GPa": [162, 163], "shear_modulus_bounds_GPa": [70.0, 75.9], "universal_anisotropy_index": 0.42, "bulk_over_shear_modulus": 2.22, "young_moduli_along_x_y_z_GPa": [240, 233, 249], "linear_compressibilities_along_x_y_z_per_TPa": [2.21, 2.26, 1.72], "longitudinal_sound_speed_km_per_s": 6.38, "transverse_sound_speed_km_per_s": 3.39, "mean_sound_speed_km_per_s": 3.78, "debye_temperature_K": 476, "minimum_lattice_thermal_conductivity_W_per_m_K": 1.3}, "measured": ["Measured on SrSnO3 (perovskite, Pnma): density 6.434 g/cm³ (from unit-cell volume)."], "ground_state": {"method": "r²SCAN", "program": "dft", "energy_above_hull_meV_per_atom": 0, "magnetic_order": "none"}, "run_times": {"this_property": ["r²SCAN relaxation in a fixed cell for the elastic constants, 6 runs (10 atoms, 5×5×5 k-mesh): from 9 s to 23 s (both of those: 5 steps) on 16 vCPUs, summing to 85 s.", "r²SCAN relaxation in a fixed cell for the elastic constants (10 atoms, 5×5×5 k-mesh, 1 step): 5 s on 4 vCPUs (AMD EPYC).", "Together these used 23 vCPU-minutes."]}}